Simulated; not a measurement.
{"formula": "Cu2CdSiSe2S2", "space_group": "C2", "property": "dielectric response", "method": {"name": "r²SCAN perturbation theory, at 0 K", "program": "dft"}, "notes": ["In our tests on crystals that have gaps under 1.5 eV and no Pb or Bi, the electronic permittivity was up to 40% off.", "Our six compounds of Cu had electronic permittivities 15 to 38% too high.", "The indices and the reflectance, at normal incidence, hold well below the gap and above the vibrations, and the polarisability is by Clausius and Mossotti's relation. A single permittivity is a mean over directions, and the single index and the reflectance follow from the mean electronic permittivity. The principal indices are listed lowest first, and the birefringence is their spread.", "Tensors have x along a and y in the plane of a and b, and a Born tensor is that of the atom at its site's listed position, with a row for each direction of the field.", "The listed frequencies are harmonic, at Γ and transverse, with each degenerate set given once. Stability away from Γ wasn't calculated.", "The static permittivity is for a cell that keeps its shape, so it leaves out any part from a piezoelectric strain.", "The remaining notes are on the crystal's structure and ground state.", "r²SCAN puts Cu's and Ag's filled d levels too high, so such a compound's gap is typically 0.6 to 1.1 eV too narrow, and can close."], "caution": "Some of these results are doubtful; see the notes after them.", "values": {"static_permittivity": 10.3, "electronic_permittivity": 7.55, "ionic_permittivity": 2.77, "refractive_index": 2.75, "principal_refractive_indices": [2.723, 2.745, 2.777], "birefringence": 0.054, "reflectance_below_the_gap": 0.218, "electronic_polarisability_Å3_per_formula_unit": 27.1, "static_permittivity_tensor": [[9.77, 0, -0.33], [0, 10.7, 0], [-0.33, 0, 10.5]], "electronic_permittivity_tensor": [[7.47, 0, 0.12], [0, 7.53, 0], [0.12, 0, 7.65]], "born_charges_e": [{"site": "Cu", "mean": 0.82, "tensor": [[0.75, 0.24, -0.01], [0.06, 0.82, 0.18], [-0.02, -0.04, 0.89]]}, {"site": "Cd", "mean": 2.38, "tensor": [[2.05, 0, -0.28], [0, 2.63, 0], [-0.37, 0, 2.44]]}, {"site": "Si", "mean": 2.84, "tensor": [[2.98, 0, 0.06], [0, 2.73, 0], [0.13, 0, 2.81]]}, {"site": "Se", "mean": -1.61, "tensor": [[-1.34, -0.15, -0.07], [-0.13, -1.63, 0.62], [-0.07, 0.66, -1.85]]}, {"site": "S", "mean": -1.81, "tensor": [[-1.92, -0.58, 0.19], [-0.62, -1.87, 0.61], [0.2, 0.55, -1.66]]}], "infrared_active_frequencies_cm-1": [54, 54, 74, 80, 107, 108, 136, 158, 164, 183, 184, 191, 218, 269, 273, 280, 283, 302, 401, 441, 484], "permittivity_that_each_adds": [0.19, 0.17, 0.07, 0.07, 0.01, 0.04, 0.28, 0.39, 0.43, 0.07, 0.02, 0.0, 0.02, 0.11, 0.06, 0.06, 0.0, 0.05, 0.27, 0.24, 0.24], "other_optical_frequencies_cm-1": [], "highest_polar_longitudinal_frequency_cm-1": 507}, "structure": {"cell": {"a": 11.878, "b": 5.59, "c": 5.598, "beta": 117.18}, "sites": [["Cu", "4c", 0.2504, 0, 0.2791], ["Cd", "2a", 0, 0.4972, 0], ["Si", "2b", 0, 0.018, 0.5], ["Se", "4c", 0.1342, 0.7866, 0.8546], ["S", "4c", 0.1269, 0.2277, 0.4059]], "relaxed_in": "r²SCAN", "starting_structure": "a calculated one from the Open Quantum Materials Database"}, "ground_state": {"method": "r²SCAN", "program": "dft", "energy_above_hull_meV_per_atom": 12, "magnetic_order": "none"}, "notes_on_the_results": {"notes": ["The k-mesh may be coarse for the vibrations. It wasn't refined further, since a small error in their forces would change the static permittivity by under 4%.", "The least direct gap is only 1.07 eV in r²SCAN, whose gaps are usually too narrow, so the electronic permittivity and the figures that follow from it may be too large. In our tests r²SCAN's ε∞ was 7% above measurement in GaAs, but 29% in Cu₂O, whose band edge has d states.", "Of the 2.77 that the ions add to the mean permittivity, 0.43 comes from the vibration at 164 cm⁻¹ (kinetic energy 36% Se, 32% Cu and 21% Cd), 0.39 from that at 158 cm⁻¹ (36% Se, 35% Cu and 20% Cd) and 0.28 from that at 136 cm⁻¹ (60% Cu and 34% Se). The lowest vibration that adds 0.1 or more is at 54 cm⁻¹ (41% Cd, 32% Cu and 19% Se), and adds 0.19. The polar vibrations' mean frequency, weighted by what each adds and taken over inverse squares, is 116 cm⁻¹.", "The lowest optical vibration's kinetic energy is 41% Cd, 32% Cu and 19% Se, and the highest one's 62% Si and 37% S."], "on_the_method": {"known_error": "In our tests against measurements, in r²SCAN, electronic permittivities over 5, in transition metals' compounds, were typically 16% too high (12 crystals), and static ones under 20 in those compounds were 13% off (10, mostly measured at room temperature)."}}, "run_times": {"this_property": ["r²SCAN DFPT Γ-point phonons, permittivity and Born charges with their ground state (8 atoms, 128 k-points, 363-point k-mesh for the density and further k-points of its own for the field's response): 6.0 min on 4 vCPUs (Intel Xeon 6975P-C)."]}}